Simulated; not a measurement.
{"formula": "BaMn2Sb2", "space_group": "I4/mmm", "property": "quasiparticle band gap", "method": {"name": "G₀W₀ from r²SCAN, without phonons or spin–orbit coupling, but for the values that name the coupling", "program": "VASP 6.6.1", "known_error": "In our tests on 16 magnetic insulators of 3d metals, G₀W₀ from r²SCAN missed the measured gap, mostly an optical one, by 0.35 eV on average and by 1.1 at worst, and was usually too narrow."}, "notes": ["VASP gives the quasiparticle levels, in the ground state's magnetic order, and our own scripts extrapolate them in k-points and basis and interpolate them between k-points.", "Coordinates of k are in the reciprocal axes of the conventional cell.", "The remaining notes are on the crystal's structure and ground state.", "r²SCAN+rVV10 can choose the wrong magnetic order, or give one to a crystal that really has none."], "values": {"band_gap_eV": 0.57, "gap_type": "indirect", "valence_top_at": "Γ", "conduction_bottom_at": "near k = (0, 0, 0.85)", "least_direct_gap_eV": 0.75, "least_direct_gap_at": "Γ", "numerical_error_eV": 0.08, "band_gap_with_spin_orbit_eV": 0.47, "band_gap_in_r²SCAN_eV": 0.48, "quasiparticle_weight_at_valence_top": 0.7, "quasiparticle_weight_at_conduction_bottom": 0.75}, "measured": ["Measured: band gap 0.41 eV (tetragonal ThCr2Si2-type, four-probe electrical resistivity)."], "structure": {"cell": {"a": 4.396, "c": 14.269}, "sites": [["Ba", "2a", 0, 0, 0], ["Mn", "4d", 0, 0.5, 0.25], ["Sb", "4e", 0, 0, 0.3643]], "relaxed_in": "r²SCAN+rVV10", "starting_structure": "a calculated one from the Materials Project"}, "ground_state": {"method": "r²SCAN+rVV10", "program": "our DFT code", "energy_above_hull_meV_per_atom": 0, "band_gap_eV": 0.46, "band_gap_with_spin_orbit_eV": 0.4, "magnetic_order": "antiferromagnetic"}, "notes_on_the_results": {"notes": ["By their charge within the atoms' spheres, at the nearest k-points that were calculated, the states at the top are 48% Mn d and 12% Sb p, and those at the bottom 12% Ba d and 10% Mn d. At the bottom, most of the charge lies between the spheres. At the k-points that were calculated, the lowest empty level with 35% or more of its charge in d orbitals lies 0.19 eV above the bottom. It has 43% in them, with most on Mn. In r²SCAN that margin is 0.07 eV. The bands are mixed, so counting d levels from another share moves G₀W₀'s margin, to 0.01 eV from 30% and 0.55 eV from 50%. In these runs r²SCAN's own gap is 0.48 eV. The electrons' permittivity ε∞, in the RPA on r²SCAN's orbitals, is 13.5 on the finest mesh, and 17.2 on the one before. The quasiparticles' weights Z are 0.70 at the top and 0.75 at the bottom.", "Convergence: meshes of 16, 27 and 75 k-points, with the screening and the empty bands cut off at 100 eV, put the two edge states 0.38 eV apart. Extrapolating the mesh changes that by +0.02 eV, and extrapolating the basis by +0.17 eV. These steps are numerical, and only their sum is G₀W₀'s gap. The basis's effect was found on a coarse mesh, with cutoffs of up to 390 eV, and carried to these states by a fit on their orbitals. The gap's numerical error is about ±0.08 eV, mostly from the basis.", "With spin–orbit coupling and the spins along c, the gap is 0.47 eV and the lowest empty d level lies 0.19 eV above the bottom. The shifts are those of like states in self-consistent r²SCAN+U, at the edges' k-points and others near them in energy. That run has a U of 4 eV, starts from the collinear filling of the d orbitals, and tries no other."]}, "run_times": {"this_property": ["Our DFT code, r²SCAN+rVV10 single point with band energies (5 atoms, 288 k-points, bands at 10 k-points, spin-polarised): 19 s on 4 vCPUs (AMD EPYC)."]}}